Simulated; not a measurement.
{"formula": "La5AuGe2", "space_group": "I4/mcm", "property": "magnetic ordering temperature, exchange couplings and magnons", "method": {"name": "r²SCAN linear response, with a classical Monte Carlo", "program": "The DFT code and UppASD 6.0.2"}, "notes": ["These values belong to the calculated collinear order, which may well not be the real one, and another order would have others.", "The spins are turned slightly, with all the electrons free to relax, and the energy is mapped on E = −Σ J e·e over pairs of unit vectors, so a positive J favours parallel spins.", "The Curie–Weiss temperature is much rougher than an ordering temperature, and can have the wrong sign where couplings compete.", "A coupling's neighbours are the number of such pairs that an atom of its first site has, on average.", "An element's sites are numbered as they come in the structure.", "The values leave out spin–orbit coupling."], "caution": "Some of these results are doubtful; see the notes after them.", "structure": {"cell": {"a": 8.581, "c": 12.42}, "sites": [["La", "4c", 0, 0, 0], ["La", "16l", 0.1618, 0.6618, 0.1519], ["Au", "4a", 0, 0, 0.25], ["Ge", "8h", 0.3574, 0.8574, 0]], "relaxed_in": "r²SCAN", "starting_structure": "a calculated one from the Alexandria database"}, "values": {"curie_temperature_K": 23, "mean_field_temperature_K": 33, "curie_weiss_temperature_K": 30, "model_keeps_the_order": true, "magnon_bandwidth_meV": 324, "mean_spins_with_what_they_induce_μB": {"La2": 0.18, "Ge": 0.01}, "chief_couplings": [{"pair": "La2–Ge", "distance_Å": 3.03, "neighbours": 1, "spins": "opposed", "J_meV": -0.42}, {"pair": "La2–Ge", "distance_Å": 3.23, "neighbours": 2, "spins": "opposed", "J_meV": -0.31}, {"pair": "La2–La2", "distance_Å": 3.24, "neighbours": 1, "spins": "parallel", "J_meV": 0.3}, {"pair": "La2–La2", "distance_Å": 3.69, "neighbours": 2, "spins": "parallel", "J_meV": 1.8}, {"pair": "La2–La2", "distance_Å": 3.77, "neighbours": 1, "spins": "parallel", "J_meV": 0.05}, {"pair": "La2–La2", "distance_Å": 3.93, "neighbours": 1, "spins": "parallel", "J_meV": 1.95}, {"pair": "La2–La2", "distance_Å": 4.55, "neighbours": 4, "spins": "parallel", "J_meV": -0.14}, {"pair": "La2–La2", "distance_Å": 5.45, "neighbours": 1, "spins": "parallel", "J_meV": 0.48}, {"pair": "Ge–Ge", "distance_Å": 3.46, "neighbours": 1, "spins": "parallel", "J_meV": 0.03}]}, "ground_state": {"method": "r²SCAN", "program": "dft", "energy_above_hull_meV_per_atom": 63, "magnetic_order": "ferromagnetic", "kind_of_order_is_decided_in_this_method": false}, "notes_on_the_results": {"notes": ["No d or f shell in it has a moment of over 0.25 μB, so the model takes the atoms with the largest moments for its spins. Such moments needn't act as rigid spins, so its temperatures may be far off.", "In this calculation it is a metal.", "All of one atom's couplings add up to: La2 +9.33, Ge +2.38 meV. In such a sum each counts as positive where it favours this order. The model fades them out between 12 and 24 Å, and each sum is of the faded ones, though the chief couplings are given whole. Couplings that aren't listed change these sums markedly. In the model, parallel spins lie 1.6 meV per spin above this order, with the structure held.", "In the model this order is stable against every small turn, so no spiral, canting or other order lies lower.", "Moments this small change their size as they turn, which the model leaves out, so the temperatures may be wrong by a factor of two or more. In a ferrimagnet the Curie–Weiss temperature describes only the susceptibility far above the transition, and says little about the transition itself.", "The magnons are from linear spin-wave theory without anisotropy, and the stiffness D of ħω = Dq² is 540 meV Å², the geometric mean of three principal values that run from 240 to 800. That is an exchange stiffness A of 0.64 pJ/m. But the long waves depend too much on distant couplings for that to be given as a value. The higher magnons would be broadened by the electrons' spin flips. The model holds these small moments at a fixed size, so its magnons may be far off.", "The response is on a k-mesh of 216 points, with a smearing of 0.1 eV.", "A metal's distant couplings converge slowly. In our test on 142 metals of up to 16 atoms, by the force theorem, a k-mesh 1.5 times as fine, with the couplings faded out by 36 Å, changed the mean-field temperature by a median 1%. It changed those stiffnesses and magnon speeds that we would give as values by a median 3%, and one in ten by over 14%, and it reversed the order's stability against small turns in 9 of the metals.", "The remaining notes are on the crystal's structure and ground state.", "The crystal's relaxation moved far from the starting structure.", "DFT often gives a metal weak moments that the real one lacks, so this one's may not be real."]}, "run_times": {"this_property": ["r²SCAN single point (16 atoms, 75 k-points, spin-polarised, light settings): 44 s on 4 vCPUs (Intel Xeon).", "r²SCAN single point with exchange couplings (16 atoms, 6×6×6 k-mesh, spin-polarised): 18 min on 16 vCPUs (Intel Xeon).", "UppASD, classical Heisenberg Monte Carlo temperature scan with the model's ground state and spin waves (12 spins and 9,092 couplings per cell, supercells of some thousands of spins): 8.1 min on 2 vCPUs (Intel Xeon).", "Together these used 5.1 vCPU-hours."]}}